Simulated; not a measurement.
{"material": "amorphous SiO₂/largely crystalline HfO₂ with an oxide layer of 75% Sn and 25% Ag", "family": "dipole layers between amorphous silica and largely crystalline hafnia", "design": {"dopant": "Sn", "codopant": "Ag", "share": 25}, "added_cations_1e14_per_cm2": {"Ag": 1.81, "Sn": 5.44}, "method": "Learned potentials made this structure. NEP89 quenched the two films, and PET-MAD relaxed them, and then, with every mass set to 25 u, melted the middle of the stack at 5000 K, held it at 3200 K for 4.5 ps, cooled it to 1400 K in 9 ps and then to 100 K, and relaxed it. r²SCAN at 500 eV (PAW, Γ point, dipole correction) then relaxed it for up to 12 steps, towards 0.12 eV/Å. Atoms tagged 0 stayed where the potentials put them, and those tagged 2 moved as one body. The undoped stacks' and crystalline oxides' values were calculated beforehand in the DFT code, with the same PAW files. A threshold shift is the vacuum step of a blank, which is the same stack with a layer of HfO₂, less this stack's.", "check_against_measurements": "This method missed its check: for six elements, differences between mean shifts were 0.32 V off, where 0.25 was allowed and predicting no change gives 0.44. That supports a large change's direction, and not its size. The other quantities are unchecked. No measured shift was compared for Ag. No measured shift was compared for Sn.", "limits": "There is no silicon channel, gate metal or fixed charge, and the layer was put at the interface by hand. The potentials have no explicit long-range electrostatics. PET-MAD's energies favour large dipoles more than r²SCAN's do, so it probably exaggerates differences between layers. The slab's free faces can set its gap. The melt's height is fixed by an assumed volume for each oxide, which the added thickness mostly repeats.", "note": "This is one small glass. Its step scatters from glass to glass by 0.6 to 1.2 V, depending on the layer, so only the mean of many is a prediction. A state's shares are as the DFT code divides it among the atoms, and another division would give other shares.", "zero_of_the_shifts": "The blank only adds HfO₂ to HfO₂, which should shift nothing, yet its vacuum step lies 0.26 ± 0.05 V from that of the stack with no layer, for an unknown cause. So the zero of these shifts is unsure by about that much, and those from the blank were mostly more negative than the measured ones. This layer's mean shift is negative from the blank and positive from the stack with no layer, so the calculation doesn't show which way it moves a threshold.", "threshold_shift_of_all_cells_V": {"mean": -0.268, "standard_error": 0.071, "cells": 116, "mean_from_the_stack_with_no_layer": 0.018}, "r2SCAN": {"vacuum_step_hafnia_less_silica_eV": -0.777, "slab_gap_eV": 2.479, "highest_filled_state_shares": {"O": 0.39, "Si": 0.0, "Hf": 0.02, "Sn": 0.0, "Ag": 0.58}, "lowest_empty_state_shares": {"O": 0.58, "Si": 0.03, "Hf": 0.04, "Sn": 0.29, "Ag": 0.07}, "threshold_shift_V": -0.904, "largest_force_left_eV_per_angstrom": 0.088, "dopants": {"Ag": {"effective_coordination_number": 3.96, "oxygen_bond_angstrom": 2.397, "share_of_its_oxygens_on_Si": 0.4, "share_of_its_oxygens_on_Hf": 0.6}, "Sn": {"effective_coordination_number": 4.73, "oxygen_bond_angstrom": 2.013, "share_of_its_oxygens_on_Si": 0.33, "share_of_its_oxygens_on_Hf": 0.58}}, "Si_O_Si_bridges": 44, "oxygens_on_one_Si": 8, "O_O_bonds": 0}, "structure_from_the_learned_potentials": {"cell_angstrom": [10.5, 10.5, 29.0], "elements": "O O Si O O Si O Si Si O O O Si O O O O O O O O O O Si O O O O O Si Si O Si Si O O O O Si O O O O Si Si O Si Si Si O O Si Si O Si O O O Si O O O Si O Si O O Si O O O Si O O Hf O O O Hf O Hf O O O O O O Hf O O Hf O O O O O Hf O Hf O Hf O Hf O Hf Hf O Hf Hf Hf O Hf O O Hf O O Hf O Hf O Hf O O O O O O O O Hf Hf O Hf O O O O Hf O Hf O O O O Sn O O Ag O O O Ag Sn O Sn Sn O O Sn O O O O Sn", "tags": "101110010000011110111100011001100101111000100010100000101101001000011010121221211211122112111121122211222212222121212122112212211112111222211212111111111111111111111", "positions_angstrom": [[6.194, 7.089, 10.854], [4.267, 9.809, 8.752], [2.087, 0.676, 11.354], [0.64, 3.682, 13.382], [0.805, 1.628, 11.704], [1.011, 0.326, 6.705], [6.202, 9.382, 6.832], [7.769, 1.614, 13.244], [4.406, 6.244, 7.174], [1.91, 1.123, 5.604], [3.037, 5.492, 7.565], [6.726, 3.792, 5.144], [10.164, 8.204, 6.592], [1.139, 6.566, 9.961], [9.311, 2.219, 13.5], [2.914, 0.19, 12.657], [9.397, 3.49, 11.191], [7.624, 4.59, 7.562], [1.815, 9.802, 10.451], [8.072, 0.073, 13.41], [10.411, 2.492, 18.269], [3.016, 1.288, 10.119], [8.337, 10.475, 7.823], [10.288, 6.881, 9.134], [7.386, 8.302, 8.871], [2.051, 4.162, 9.367], [7.89, 8.97, 11.397], [5.408, 3.419, 7.426], [9.9, 5.67, 8.128], [2.93, 9.06, 12.977], [7.817, 9.021, 13.022], [10.489, 1.35, 7.411], [3.357, 1.663, 6.13], [2.269, 5.466, 10.344], [8.288, 2.269, 6.491], [2.117, 4.963, 11.872], [3.745, 6.154, 10.348], [3.062, 4.184, 14.339], [7.611, 7.772, 10.36], [9.252, 4.658, 5.64], [2.946, 2.609, 7.412], [0.332, 9.541, 5.979], [8.219, 6.195, 17.767], [2.288, 4.052, 7.74], [7.985, 3.82, 6.172], [8.599, 2.178, 9.126], [8.02, 2.913, 10.447], [4.647, 9.438, 7.211], [2.81, 10.38, 9.253], [0.233, 6.815, 5.958], [1.908, 10.267, 7.93], [6.268, 4.406, 8.416], [8.918, 1.454, 7.729], [4.84, 5.424, 5.808], [1.846, 4.796, 13.448], [10.433, 8.205, 8.207], [3.826, 8.364, 11.761], [6.782, 3.87, 9.895], [7.622, 9.087, 7.486], [9.021, 6.932, 10.206], [4.16, 0.255, 6.358], [5.475, 5.844, 8.382], [10.344, 2.776, 12.312], [4.175, 7.852, 6.964], [10.364, 5.351, 6.596], [8.543, 8.26, 6.433], [1.026, 4.237, 6.739], [4.651, 6.984, 11.428], [4.7, 6.224, 12.872], [4.233, 2.712, 5.214], [7.374, 2.054, 11.701], [5.255, 3.833, 5.83], [0.282, 5.949, 18.271], [6.695, 0.712, 23.795], [6.918, 2.317, 19.754], [6.698, 4.211, 23.805], [1.444, 0.71, 23.796], [5.683, 9.442, 18.217], [2.74, 9.452, 23.427], [8.197, 0.685, 20.005], [9.694, 7.81, 18.271], [9.465, 2.46, 22.036], [5.607, 0.625, 20.183], [2.88, 7.738, 19.926], [5.669, 5.808, 18.375], [9.137, 7.712, 23.848], [6.743, 5.958, 21.844], [4.247, 4.258, 18.687], [6.333, 8.754, 13.536], [6.74, 9.462, 21.838], [1.693, 6.009, 19.762], [2.721, 3.108, 17.753], [8.203, 7.618, 19.904], [4.654, 1.28, 16.291], [6.744, 2.468, 21.842], [8.057, 4.093, 19.479], [9.54, 4.372, 18.019], [1.492, 5.956, 21.844], [2.742, 2.456, 23.429], [6.696, 7.713, 23.797], [7.065, 9.407, 19.713], [1.815, 1.712, 15.238], [7.991, 9.458, 23.422], [4.212, 9.454, 22.036], [0.078, 0.71, 22.322], [7.992, 2.458, 23.426], [5.628, 7.678, 20.131], [7.992, 5.958, 23.429], [2.741, 5.953, 23.431], [0.077, 7.708, 22.323], [3.885, 7.706, 23.854], [6.65, 5.631, 16.538], [3.89, 4.204, 23.856], [0.38, 9.546, 18.238], [5.326, 7.706, 22.326], [0.366, 7.745, 20.104], [4.214, 5.956, 22.043], [9.463, 0.589, 18.297], [1.444, 7.705, 23.799], [0.081, 4.209, 22.326], [5.617, 4.194, 20.272], [1.761, 9.527, 19.674], [9.136, 0.706, 23.847], [9.463, 9.46, 22.03], [3.13, 5.979, 18.17], [3.884, 0.7, 23.849], [1.494, 2.466, 21.842], [10.363, 7.71, 16.279], [0.289, 4.254, 20.152], [3.182, 9.398, 18.085], [4.367, 7.738, 18.436], [5.331, 4.208, 22.33], [2.822, 4.195, 20.065], [1.476, 2.552, 19.66], [6.727, 6.117, 14.669], [4.217, 2.458, 22.042], [1.49, 9.457, 21.84], [9.14, 4.207, 23.85], [5.326, 0.706, 22.324], [5.1, 7.214, 16.435], [7.096, 5.934, 19.802], [1.447, 4.208, 23.804], [8.363, 9.352, 18.1], [9.464, 5.959, 22.04], [6.748, 2.26, 14.326], [5.21, 7.464, 14.456], [8.95, 8.055, 13.623], [1.253, 6.115, 14.158], [1.857, 5.907, 16.361], [2.827, 0.937, 19.536], [5.295, 2.462, 18.461], [5.068, 3.99, 16.332], [5.768, 4.27, 13.489], [4.418, 0.543, 18.353], [1.329, 8.723, 13.076], [10.49, 2.344, 15.516], [3.311, 2.829, 15.853], [0.396, 0.753, 20.164], [7.748, 3.91, 16.636], [0.208, 7.827, 14.401], [10.416, 4.163, 16.163], [3.588, 8.616, 14.378], [7.529, 1.541, 17.857], [9.518, 0.861, 16.233], [6.455, 2.363, 16.404]]}, "structure_after_r2SCAN": {"cell_angstrom": [10.5, 10.5, 29.0], "elements": "O O Si O O Si O Si Si O O O Si O O O O O O O O O O Si O O O O O Si Si O Si Si O O O O Si O O O O Si Si O Si Si Si O O Si Si O Si O O O Si O O O Si O Si O O Si O O O Si O O Hf O O O Hf O Hf O O O O O O Hf O O Hf O O O O O Hf O Hf O Hf O Hf O Hf Hf O Hf Hf Hf O Hf O O Hf O O Hf O Hf O Hf O O O O O O O O Hf Hf O Hf O O O O Hf O Hf O O O O Sn O O Ag O O O Ag Sn O Sn Sn O O Sn O O O O Sn", "tags": "101110010000011110111100011001100101111000100010100000101101001000011010121221211211122112111121122211222212222121212122112212211112111222211212111111111111111111111", "positions_angstrom": [[6.223, 7.049, 10.824], [4.267, 9.809, 8.752], [2.091, 0.682, 11.333], [0.693, 3.697, 13.257], [0.788, 1.607, 11.65], [1.011, 0.326, 6.705], [6.202, 9.382, 6.832], [7.845, 1.544, 13.166], [4.406, 6.244, 7.174], [1.91, 1.123, 5.604], [3.037, 5.492, 7.565], [6.726, 3.792, 5.144], [10.164, 8.204, 6.592], [1.136, 6.566, 9.957], [9.343, 2.23, 13.448], [2.968, 0.223, 12.613], [9.397, 3.521, 11.154], [7.624, 4.59, 7.562], [1.83, 9.798, 10.442], [8.256, 0.027, 13.326], [10.553, 2.296, 17.993], [3.009, 1.298, 10.09], [8.337, 10.475, 7.823], [10.288, 6.881, 9.134], [7.386, 8.302, 8.871], [2.05, 4.164, 9.35], [7.895, 8.959, 11.36], [5.408, 3.419, 7.426], [9.9, 5.67, 8.128], [3.046, 9.093, 12.923], [7.936, 8.982, 12.984], [10.489, 1.35, 7.411], [3.357, 1.663, 6.13], [2.298, 5.487, 10.292], [8.288, 2.269, 6.491], [2.251, 4.921, 11.786], [3.736, 6.242, 10.251], [3.165, 4.032, 14.182], [7.624, 7.752, 10.345], [9.252, 4.658, 5.64], [2.946, 2.609, 7.412], [0.332, 9.541, 5.979], [8.344, 6.006, 17.566], [2.288, 4.052, 7.74], [7.985, 3.82, 6.172], [8.599, 2.178, 9.126], [8.028, 2.92, 10.432], [4.647, 9.438, 7.211], [2.814, 10.382, 9.247], [0.233, 6.815, 5.958], [1.908, 10.267, 7.93], [6.268, 4.406, 8.416], [8.918, 1.454, 7.729], [4.84, 5.424, 5.808], [1.955, 4.723, 13.344], [10.433, 8.205, 8.207], [3.946, 8.442, 11.684], [6.782, 3.87, 9.89], [7.622, 9.087, 7.486], [9.024, 6.909, 10.194], [4.16, 0.255, 6.358], [5.475, 5.844, 8.382], [10.354, 2.787, 12.254], [4.175, 7.852, 6.964], [10.364, 5.351, 6.596], [8.543, 8.26, 6.433], [1.026, 4.237, 6.739], [4.667, 7.008, 11.352], [4.665, 6.226, 12.78], [4.233, 2.712, 5.214], [7.422, 1.994, 11.64], [5.255, 3.833, 5.83], [0.416, 5.788, 18.071], [6.834, 0.522, 23.573], [7.063, 2.133, 19.546], [6.837, 4.022, 23.583], [1.583, 0.52, 23.574], [5.812, 9.255, 17.998], [2.878, 9.263, 23.205], [8.331, 0.504, 19.803], [9.814, 7.626, 18.091], [9.604, 2.27, 21.814], [5.736, 0.435, 19.954], [3.01, 7.554, 19.72], [5.801, 5.615, 18.161], [9.275, 7.522, 23.626], [6.882, 5.769, 21.622], [4.377, 4.078, 18.491], [6.49, 8.744, 13.605], [6.879, 9.272, 21.616], [1.826, 5.824, 19.556], [2.822, 2.936, 17.57], [8.336, 7.433, 19.704], [4.733, 1.097, 16.109], [6.883, 2.279, 21.62], [8.186, 3.9, 19.274], [9.679, 4.217, 17.845], [1.631, 5.766, 21.622], [2.881, 2.266, 23.207], [6.835, 7.523, 23.575], [7.196, 9.227, 19.501], [1.878, 1.587, 15.057], [8.13, 9.269, 23.2], [4.351, 9.265, 21.814], [0.217, 0.52, 22.1], [8.131, 2.268, 23.204], [5.771, 7.489, 19.91], [8.131, 5.769, 23.207], [2.879, 5.764, 23.209], [0.216, 7.519, 22.101], [4.024, 7.516, 23.632], [6.766, 5.439, 16.331], [4.029, 4.015, 23.634], [0.51, 9.355, 18.034], [5.465, 7.517, 22.104], [0.502, 7.564, 19.9], [4.353, 5.767, 21.821], [9.593, 0.386, 18.095], [1.582, 7.516, 23.577], [0.22, 4.02, 22.104], [5.75, 4.01, 20.052], [1.889, 9.346, 19.463], [9.275, 0.517, 23.625], [9.602, 9.27, 21.808], [3.264, 5.791, 17.986], [4.023, 0.511, 23.627], [1.633, 2.276, 21.62], [10.468, 7.55, 16.111], [0.41, 4.055, 19.897], [3.309, 9.216, 17.891], [4.495, 7.557, 18.246], [5.47, 4.019, 22.108], [2.954, 4.012, 19.867], [1.615, 2.364, 19.427], [6.788, 5.991, 14.476], [4.356, 2.269, 21.82], [1.629, 9.267, 21.618], [9.279, 4.017, 23.627], [5.465, 0.517, 22.102], [5.18, 7.023, 16.273], [7.223, 5.75, 19.588], [1.586, 4.019, 23.582], [8.488, 9.166, 17.898], [9.603, 5.769, 21.818], [6.761, 2.118, 14.21], [5.298, 7.402, 14.338], [9.088, 7.973, 13.472], [1.433, 6.081, 14.039], [2.042, 5.814, 16.181], [2.964, 0.758, 19.318], [5.43, 2.277, 18.249], [5.153, 3.815, 16.152], [5.71, 4.186, 13.346], [4.551, 0.348, 18.147], [1.453, 8.713, 12.993], [10.568, 2.188, 15.452], [3.402, 2.649, 15.676], [0.528, 0.58, 19.93], [7.847, 3.721, 16.441], [0.34, 7.762, 14.263], [10.522, 4.042, 15.982], [3.724, 8.631, 14.302], [7.647, 1.33, 17.649], [9.645, 0.623, 16.028], [6.536, 2.19, 16.253]]}, "run_times": ["melt and quench of 2 cells with the learned potential PET-MAD, 64 runs (165 atoms): 2,189 to 5,012 s each on 4 vCPUs (AMD EPYC, Intel Xeon).", "r²SCAN relaxation, 127 runs (165 atoms): 136 to 1,533 s each on 16 vCPUs (AMD EPYC, Intel Xeon).", "HSE06 single point, 4 runs (165 atoms): 758 to 1,166 s each on 16 vCPUs (Intel Xeon)."]}